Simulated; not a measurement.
{"fragment": "HCOO", "formula": "CHO2", "covered_by": "F*, 12 in the cell, or 10.8 a nm²", "face": "Mo(321)", "about": "Part of a network of reactions for the thermal atomic layer deposition of Mo on itself. The slab was cut from the crystal at rev-vdW-DF2's lattice (a = 3.149 Å), and is 8.2 Å thick, with its lowest 45% of atoms held. It has narrow (110) terraces, between close-packed steps. In rev-vdW-DF2's tests of this slab with Cl, CO and an adatom, a finer k-mesh than the energies' moved an energy of adsorption by up to 0.02 eV (0.9%), a wider cell (where the site was the same) by 0.010 eV (0.5%), and more held layers by 0.007 eV (0.4%), where the percentages are of those energies' mean size.", "method": "Plane-wave PAW DFT in our DFT code. rev-vdW-DF2 made the structures and vibrations, from starts that learned potentials proposed, and r²SCAN+rVV10, optB88-vdW and RPBE are single points on those structures. optB88-vdW is close kin to rev-vdW-DF2, so their agreement shows little. RPBE has no dispersion, so it binds large fragments too weakly, to the slab and to each other. A star marks what is adsorbed. Energies are electronic, with no zero-point energy unless they say so. PET-MAD ran with D3 dispersion. The slab is Mo66, with its lowest 30 atoms held, in a cell of 1.11 nm² by 25 Å, with a dipole correction. Its k-mesh is 2×2 shifted for structures and 3×3 for energies, which are extrapolated from a Gaussian smearing of 0.2 eV. Each energy had a search for lower electronic states. rev-vdW-DF2's also tested for a magnet, and the other methods have spin only where it found one. In a bond or a structure the slab's atoms are marked (s) and the layer's (l), and z is from the slab's highest atom under the layer alone. Atoms count as bonded within 1.22 times the sum of their covalent radii plus 0.1 Å, and hollows of different stacking aren't told apart. Wavenumbers are with the slab held still, so by the reduced mass the stretch of a bond to one of its atoms is too low, by up to about half where that atom is much the lighter. The layer is held still too, so the stretch of a heavy atom's bond to one of its light atoms can be several times too low. The layer's copies are spectators, and whatever the equation names is added to them. Every structure has that same count, which stay whole on the slab but are arranged anew, and its energy is taken against the layer alone, as its own search arranged it, which needn't be the lowest way. What is added can squeeze the spectators into the rest of a small cell, which can cost more than on a wide face at this coverage. Only a metal atom that is added, bare or in a complex, may bond to spectators, and not if one of its ligands is their like. Any other bond to one counts as another species, and so as another step. Whether such a layer would form, or last at a process's temperature, isn't tested here.", "the_layer_alone_in_rev-vdW-DF2": {"copies_by_their_bonds": {"F to 2 Mo": 6, "F to 3 Mo": 6}}, "known_errors": ["Against 9 binding energies of H, O and small molecules on Ru, Rh and Ir, derived from measurements, the mean absolute error was 0.33 eV (29% of the mean size) in rev-vdW-DF2, 0.49 (43%) in r²SCAN+rVV10, 0.33 (29%) in optB88-vdW and 0.29 (25%) in RPBE. In rev-vdW-DF2, all of them were too strong. RPBE's error is mostly that of NH₃ and two alkanes, which it binds too weakly or not at all. In rev-vdW-DF2, 7 differences between them of over 0.2 eV (0.61 on average) were 25% off, and 100% had the right sign. So rev-vdW-DF2 missed our pass mark (0.2 eV and 25%, with differences under 50% off and 85% right in sign). Trends between faces are barely tested. No measured case had a halogen, a precursor or a large ligand, or was on Mo or a compound.", "That check is of clean faces. Among spectators only two values were checked, water's binding among O on Ru and CO's barrier to burning among O on Rh (with 0.44 of a layer, against the measured 0.5), and the mean absolute error was 0.18 eV (20% of the mean size) in rev-vdW-DF2, 0.33 (37%) in r²SCAN+rVV10, 0.18 (21%) in optB88-vdW and 0.27 (30%) in RPBE. These are too few for a pass.", "A lower arrangement may exist. A fragment that is no step's reactant has seldom had such a start.", "Of 161 random states and tops on covered faces, a search twice as long from another seed found one lower by over 0.1 eV for 29 (18%), by 1.12 eV at most, and only a higher one for 25. It found one for 1 of the 2 that had none.", "In 14 random cases with no spin in the narrower cells, VASP's r²SCAN+rVV10 gave the saddles' heights over their two ends within 0.008 eV of this program's on average (1.0% of their mean size), and 0.04 eV at worst."], "search": "The learned potential PET-MAD relaxed 68 starts, and then 32 changes to the lowest. Another learned potential relaxed the lowest again. DFT relaxed 6 of the proposed structures. The given state is from one that was taken from the path of a step.", "reaction": "2 H2O(g) + CH4(g) → HCOO* + 3.5 H2(g)", "its_energy_eV": {"covered": {"rev-vdW-DF2": 1.04, "r²SCAN+rVV10": 1.09, "optB88-vdW": 0.87, "RPBE": 2.22, "range": "1.35 eV, 103% of their mean size (0.22 eV without RPBE)", "signs": "agree"}, "clean": {"rev-vdW-DF2": -0.43, "r²SCAN+rVV10": -0.39, "optB88-vdW": -0.59, "RPBE": 0.28}}, "rise_from_the_clean_face_eV": {"rev-vdW-DF2": 1.47, "r²SCAN+rVV10": 1.48, "optB88-vdW": 1.46, "RPBE": 1.95, "range": "0.49 eV, 31% of their mean size (0.02 eV without RPBE)", "signs": "agree"}, "in_rev-vdW-DF2": {"bonded": "O to 1 Mo (×2)", "bonded_on_the_clean_face": "O to 1 Mo (×2)", "bonds_to_the_slab_Å": {"O1–Mo(s)": [2.16], "O4–Mo(s)": [2.19]}, "own_bonds_Å": {"O1–C2": 1.26, "C2–H3": 1.1, "C2–O4": 1.27}, "bader_charge_e": -0.6, "bader_charges_e": {"O1": -1.14, "C2": 1.58, "H3": 0.11, "O4": -1.15}, "work_function_eV": {"the_layer_alone": 5.55, "with_it": 5.39}, "wavenumbers_cm-1": "133 136 199 297 304 314 747 974 1311 1328 1486 2997", "to_the_nearest_spectators_Å": ["O1–F(l) 2.50", "O4–F(l) 2.52", "O1–F(l) 2.78"], "structure_Å": "O1 0.00 0.00 1.37; C2 0.80 -0.77 1.97; H3 0.74 -0.84 3.07; O4 1.70 -1.45 1.38; Mo(s) -0.01 0.08 -0.79; Mo(s) 1.94 -1.73 -0.77; F(l) -2.17 0.18 0.14; F(l) 1.98 -3.66 0.19; F(l) -1.22 -2.36 0.56"}, "run_times": ["a search for a fragment's layers with the learned potential PET-MAD (92 atoms): 2,393 s on 16 vCPUs (AMD EPYC).", "anneals by molecular dynamics, and relaxations with a learned potential, and not DFT (78 atoms): 131 s on one shared H100.", "relaxations with a learned potential, and not DFT, 2 runs (78 to 82 atoms): 1 to 2 s each on one shared H100.", "rev-vdW-DF2 relaxation of a slab in our DFT code, 10 runs (78 to 82 atoms): 80 to 251 s each on 16 vCPUs (AMD EPYC, Intel Xeon).", "rev-vdW-DF2 single point on a slab in our DFT code, with a search for lower electronic states, 4 runs (78 to 82 atoms): 23 to 538 s each on 16 vCPUs (AMD EPYC, Intel Xeon).", "a search for a fragment's poses with the learned potential PET-MAD (70 atoms): 503 s on 16 vCPUs (AMD EPYC).", "a search for a fragment's poses among spectators with the learned potential PET-MAD (82 atoms): 312 s on 16 vCPUs (Intel Xeon).", "r²SCAN+rVV10 single point on a slab in our DFT code, with a search for lower electronic states, 2 runs (78 to 82 atoms): 198 to 280 s each on 16 vCPUs (AMD EPYC, Intel Xeon).", "optB88-vdW single point on a slab in our DFT code, with a search for lower electronic states, 2 runs (78 to 82 atoms): 85 to 235 s each on 16 vCPUs (AMD EPYC, Intel Xeon).", "RPBE single point on a slab in our DFT code, with a search for lower electronic states, 2 runs (78 to 82 atoms): 56 to 122 s each on 16 vCPUs (AMD EPYC, Intel Xeon).", "rev-vdW-DF2 force constants of an adsorbate by finite differences in our DFT code (82 atoms): 464 s on 16 vCPUs (AMD EPYC)."]}